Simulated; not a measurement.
{"formula": "TlCdFeF6", "space_group": "P-31c", "property": "relaxed structure and formation energy", "method": {"name": "r²SCAN+U (U = 2.5 eV on Fe)", "program": "our DFT code", "known_error": "On oxides and halides with a U in our tests, it missed measured formation enthalpies by 0.03 eV per atom and volumes by 1% on average. Its competing phases and elements may have used any of our builds. Put on one zero, their energies agreed within 0.13 meV per atom in nine of ten, but about one magnetic run in fifty ended in another state."}, "notes": ["A learned potential took the relaxation's first steps, and DFT finished it. No distortion of lower symmetry was looked for, except any that an order of spins or orbitals brings, so the crystal may be unstable against one.", "The values with spin–orbit coupling rest on a further run, with no atom moved and the spins started along c. All the others leave it out. In our tests on six compounds, our DFT code and VASP differed by 0.01 eV per atom on average in the coupling's effect on the formation energy.", "The hull is built from a list of measured and predicted phases of these elements, in the same method. Most of those were relaxed by a learned potential and then loosely by DFT, which in a few left the potential's cell as it was.", "The energies of the metals with a U, and of O₂, F₂ and Cl₂, each have a shift that is fitted to measured formation enthalpies.", "In our tests on fluorides of Cr and Co, the method favoured the metal's higher valence by about 0.2 eV per metal atom, which bears on the energy above the hull.", "The formation energy is relative to hcp Tl, hcp Cd, Fe's fitted energy and F₂'s fitted energy.", "Our list of phases has no other structure of this formula, so none was compared.", "In our tests on five chlorides and bromides, the gap in r²SCAN with a U was up to 1.5 eV too narrow. We have tested no fluoride, whose gap may be several eV too narrow.", "r²SCAN+U can choose the wrong magnetic order, or give one to a crystal that really has none."], "values": {"formation_energy_eV_per_atom": -2.423, "energy_above_hull_meV_per_atom": 47, "band_gap_eV": 3.02, "gap_is_direct": false, "least_direct_gap_eV": 3.06, "density_g_per_cm3": 5.06, "volume_Å3_per_atom": 17.73, "magnetic_order": "antiferromagnetic", "kind_of_order_is_decided_in_this_method": true, "net_moment_μB_per_formula_unit": 0.0, "formation_energy_with_spin_orbit_eV_per_atom": -2.399, "band_gap_with_spin_orbit_eV": 3.01, "dimensions_of_bonding": 3, "is_polar": false, "nearest_neighbours_Å": {"Fe–F": 1.95, "Cd–F": 2.24, "Tl–F": 2.79}, "neighbours": {"Tl": "6 F at 2.79 Å [TlF₆ octahedron, angles 85 to 95°]", "Cd": "6 F at 2.24 Å [CdF₆ octahedron, angles 71 to 98°]", "Fe": "6 F at 1.95 Å [FeF₆ octahedron, angles 83 to 95°]", "F": "1 Fe at 1.95 Å, 1 Cd at 2.24 Å (Fe–F–Cd 103°) and 1 Tl at 2.79 Å"}, "shortest_distances_of_other_pairs_Å": {"Cd–Fe": 3.28}, "lowest_mixture_of_other_formulas": [{"formula": "TlFeF4", "space_group": "C2/c", "share_of_atoms": 0.667, "formation_energy_eV_per_atom": -2.45, "structure_is_by_analogy": true}, {"formula": "CdF2", "space_group": "Fm-3m", "share_of_atoms": 0.333, "formation_energy_eV_per_atom": -2.509, "structure_is_from": "the Materials Project"}], "energy_above_that_mixture_meV_per_atom": 47}, "structure": {"cell": {"a": 5.686, "c": 11.401}, "sites": [["Tl", "2b", 0, 0, 0], ["Cd", "2c", "1/3", "2/3", 0.25], ["Fe", "2d", "2/3", "1/3", 0.25], ["F", "12i", 0.0372, 0.3987, 0.6536]], "relaxed_in": "r²SCAN+U (U = 2.5 eV on Fe)", "before_relaxation": {"source": "a calculated one from the Alexandria database", "space_group": "P-31c", "cell": {"a": 5.802, "c": 11.223}, "sites": [["Tl", "2b", 0, 0, 0], ["Cd", "2c", "1/3", "2/3", 0.25], ["Fe", "2d", "2/3", "1/3", 0.25], ["F", "12i", 0.0387, 0.4011, 0.6515]]}}, "notes_on_the_results": {"notes": ["The lowest orders that were compared lie within 1 meV per magnetic atom of each other, so in this method the crystal would order only below about 10 K, if at all, unless other pairs of spins couple more strongly.", "Through its 6 F, Tl shares corners with 6 Cd and 6 Fe. Through its 6 F, Cd shares edges with 3 Fe, and corners with 6 Tl. Through its 6 F, Fe shares edges with 3 Cd, and corners with 6 Tl.", "Occupations of the d shells' natural orbitals, out of 1 for each spin, with U = 2.5 eV on Fe: Fe, majority 0.99 × 5 and minority 0.21 × 2, 0.08 × 2, 0.07.", "The band gap is indirect, from a point near k = (0.33, 0.33, 0.4) to Γ. The least direct gap lies at a point near k = (0.33, 0.33, 0.4). Here k is in the reciprocal axes of the conventional cell."]}, "run_times": {"relaxation_and_ground_state": ["The learned potential PET-OMat, first guess at the structure, which DFT may not use (18 atoms): 9 s on 4 vCPUs (AMD EPYC).", "Our DFT code, r²SCAN+U single point, 4 runs (18 atoms, 32 k-points, spin-polarised): from 7 s to 26 s (both of those: light settings) on 4 vCPUs, summing to 52 s.", "Our DFT code, r²SCAN+U single point, 4 runs (36 atoms, 16 k-points, spin-polarised, light settings): 7 to 18 s each on 16 vCPUs, summing to 47 s.", "Our DFT code, r²SCAN+U relaxation, 3 runs (18 atoms, spin-polarised): from 8 s (150 k-points, 2 steps) to 12 s (32 k-points, 7 steps) on 16 vCPUs (AMD EPYC), summing to 31 s.", "Our DFT code, r²SCAN+U single point (18 atoms, 32 k-points, light settings): 21 s on 4 vCPUs (Intel Xeon).", "Our DFT code, r²SCAN+U single point with band energies, 3 runs (18 atoms, 150 k-points, spin-polarised): from 13 s (bands at 36 k-points) to 55 s (bands at 42 k-points) on 16 vCPUs, summing to 88 s.", "Our DFT code, r²SCAN+U single point with band energies (18 atoms, 32 k-points, bands at 10 k-points, spin-polarised): 50 s on 4 vCPUs (Intel Xeon).", "Our DFT code, r²SCAN+U+SOC single point with band energies (18 atoms, 32 k-points, bands at 10 k-points): 16 s on 16 vCPUs (AMD EPYC).", "Together these used 57 vCPU-minutes."]}}